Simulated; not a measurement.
{"formula": "OsO2F3", "space_group": "Pc", "property": "refractive index and optical absorption", "method": {"name": "r²SCAN+rVV10 by independent particles, moved to HSE06's gap, without excitons, local fields, phonons or spin–orbit coupling", "program": "dft"}, "notes": ["The onsets share the error of HSE06's gap. In our tests on 13 compounds of Ru, Rh or Os without moments, to which it gave under 2.3 eV, HSE06's gap was always wider than the measured one, by 0.35 eV on average.", "Coordinates of k are in the reciprocal axes of the conventional cell."], "caution": "Some of these results are doubtful; see the notes after them.", "structure": {"cell": {"a": 5.317, "b": 4.922, "c": 11.917, "beta": 99.42}, "sites": [["Os", "2a", 0, 0.0072, 0], ["Os", "2a", 0.3797, 0.4727, 0.7201], ["O", "2a", 0.4343, 0.3591, 0.3444], ["O", "2a", 0.516, 0.1682, 0.7511], ["O", "2a", 0.5797, 0.3777, 0.1429], ["O", "2a", 0.7659, 0.1248, 0.5572], ["F", "2a", 0.0482, 0.3608, 0.733], ["F", "2a", 0.1318, 0.1994, 0.1479], ["F", "2a", 0.2199, 0.3177, 0.5517], ["F", "2a", 0.3094, 0.1308, 0.9648], ["F", "2a", 0.8462, 0.3283, 0.9403], ["F", "2a", 0.9332, 0.1431, 0.3546]], "relaxed_in": "r²SCAN+rVV10", "starting_structure": "a measured one from the Crystallography Open Database"}, "values": {"refractive_index_at_long_wavelengths": 2.04, "electronic_permittivity": 4.18, "refractive_index_at_589_nm": 2.25, "refractive_index_at_589_nm_by_polarisation": {"nearly perpendicular to the bc plane": 2.15, "at 6° from c": 2.28, "along b": 2.31}, "birefringence_at_long_wavelengths": 0.224, "birefringence_at_589_nm": 0.161, "abbe_number": null, "onset_of_direct_absorption_at_1_per_μm_eV": 2.35, "onset_above_band_gap_eV": 0.0, "onset_of_direct_absorption_at_10_per_μm_eV": 2.39, "direct_absorption_at_589_nm_per_μm": 0, "efficiency_of_an_ideal_solar_cell_0.5_μm_thick_by_direct_absorption_percent": 12.8}, "ground_state": {"method": "r²SCAN+rVV10", "program": "dft", "energy_above_hull_meV_per_atom": 22, "magnetic_order": "none"}, "notes_on_the_results": {"notes": ["The shift to HSE06's gap, of 1.39 eV, is probably set by d or f levels. It would then be false for the other transitions, and this spectrum far from the real one.", "Every transition is moved up by 1.39 eV, which makes the least direct gap 2.35 eV, as in HSE06. That is also its band gap.", "The transition across r²SCAN+rVV10's least direct gap, at the zone-boundary point k = (0.5, 0, 0), is weak: its Kane energy 2|p|²/m is 0.02 eV, as a mean over polarisations. No transition at that point up to 3.0 eV higher has a mean Kane energy of 1 eV. But absorption is strong just above that gap, so the transition across the least direct gap doesn't describe the edge.", "The polarisations' onsets lie close together: their spread, from where one reaches 1 per μm to where all do, is 0.03 eV.", "Up to 9 eV, the mean ε₂, smoothed by 0.1 eV, has 5 peaks, of which the lowest in energy and the most prominent are 2.5 at 2.5 eV, 6.7 at 5.2 eV, 6.3 at 5.8 eV and 6.1 at 6.4 eV.", "The mean index doesn't rise from 656 nm to 486, where it is 2.17 and 1.70, so it has no Abbe number.", "Sunlight (AM1.5G) offers 8.1 mA/cm² above the band gap of 2.35 eV, of which a film 500 nm thick on a mirror, with no reflection at its front, absorbs 6.8. With only the radiative loss of a perfect absorber with that gap, a film's efficiency would be 12.8%. That is as uncertain as the absorption near the edge.", "The shift exceeds the gap that it corrects, so the strength of the absorption near the edge is uncertain. Local fields would lower the index and the absorption most for light polarised perpendicular to its chains. If p, d or f levels of Os form a band edge, spin–orbit coupling mixes them, which can brighten a weak or forbidden transition, though not one that parity forbids.", "The remaining notes are on the crystal's structure and ground state.", "Its volume ends 5% smaller than in the measured structure from which it began. The calculation leaves out thermal and zero-point expansion.", "At its size, the gap in r²SCAN+rVV10 is typically 20 to 40% too narrow, by our tests, and can be under half the real one."], "on_the_method": {"known_error": "In our test on pyrite, in which so large a shift was set by d levels, this method put the edge of absorption over 1 eV too high."}}, "run_times": {"this_property": ["HSE06 single point with band energies (24 atoms, 50 k-points, bands at 10 k-points): 70 s on 16 vCPUs (AMD EPYC).", "r²SCAN+rVV10 single point with independent-particle optics (24 atoms, 120 k-points, 60-point k-mesh for the optics, 186 bands, k·p interpolation between the k-points): 41 s on 16 vCPUs (AMD EPYC).", "r²SCAN+rVV10 single point with independent-particle optics (24 atoms, 120 k-points, 1 k-point for the optics, 51 empty bands): 37 s on 16 vCPUs (AMD EPYC).", "Together these used 39 vCPU-minutes."]}}